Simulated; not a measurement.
{"formula": "Rh3SnTe5", "space_group": "P2/m", "property": "Mössbauer parameters", "of": {"nucleus": "119Sn"}, "method": {"name": "r²SCAN", "program": "dft", "known_error": "In our tests its isomer shifts missed 27 measured ones by 0.12 mm/s on average, and its splittings were typically a quarter off, and too large for tin(II)."}, "notes": ["The parameters are for atoms at rest. Velocities are for the γ ray of 23.87 keV. The splitting has the sign of eQVzz, for the excited level's tabulated quadrupole moment Q of −132 mb (Stone, IAEA, INDC(NDS)-0833, 2021).", "The isomer shift is against CaSnO₃ or SnO₂, from the density at the nucleus by a straight line that is fitted to the measured shifts of 27 sites. How well it ranks similar crystals hasn't been tested.", "Spin–orbit coupling is left out, which can move the gradients at and beside Sn and Te. In our tests it moved some heavy elements' by next to nothing, and Bi's in Bi₂Se₃ by over half."], "values": {"sites": {"Sn": {"isomer_shift_mm_per_s": 2.15, "quadrupole_splitting_mm_per_s": -1.54, "Vzz_1e21_V_per_m2": 18.6, "asymmetry": 0.04, "Vzz_axis": "towards a neighbouring Te"}}}, "structure": {"cell": {"a": 5.421, "b": 4.053, "c": 19.363, "beta": 90.75}, "sites": [["Rh", "1a", 0, 0, 0], ["Rh", "1h", 0.5, 0.5, 0.5], ["Rh", "2m", 0.0047, 0, 0.6667], ["Rh", "2n", 0.4944, 0.5, 0.8347], ["Sn", "2m", 0.229, 0, 0.211], ["Te", "2m", 0.2065, 0, 0.8768], ["Te", "2m", 0.2203, 0, 0.5437], ["Te", "2n", 0.2769, 0.5, 0.7141], ["Te", "2n", 0.2819, 0.5, 0.0459], ["Te", "2n", 0.2808, 0.5, 0.375]], "relaxed_in": "r²SCAN", "starting_structure": "a calculated one from the Alexandria database"}, "ground_state": {"method": "r²SCAN", "program": "dft", "energy_above_hull_meV_per_atom": 5, "magnetic_order": "none"}, "notes_on_the_results": {"notes": ["By Löwdin's projections, Sn's valence shell holds 1.57 s and 2.47 p electrons, of which the p orbital along the axis of Vzz holds 0.69 electrons, and the two across it 0.89 each on average. These counts move charge from anions to cations, so they compare only between sites with like neighbours, and to about 0.03 electron. In our tests such counts followed large changes of a gradient, but not always those of about 10%. In a few test crystals an s electron was worth about +3.6 mm/s of shift, and a p electron −0.4."]}, "run_times": {"this_property": ["r²SCAN single point with electric field gradients, 2 runs (18 atoms): 42 s (224 k-points) and 92 s (432 k-points) on 16 vCPUs (Intel Xeon).", "r²SCAN single point (18 atoms, 224 k-points): 62 s on 16 vCPUs (Intel Xeon).", "Together these used 52 vCPU-minutes."]}}